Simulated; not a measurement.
{"formula": "InGaS3", "space_group": "P6_1", "property": "electronic permittivity and Born charges", "method": {"name": "HSE06 perturbation theory, with the ions held, on the structure from r²SCAN", "program": "dft", "known_error": "In our tests of HSE06 on 19 crystals without moments, the electronic permittivity was typically 2% from the measured one, and at worst 35% too low."}, "notes": ["Those differ slightly, which adds to the error of any difference between the runs, and can by itself fail a check.", "The indices and the reflectance, at normal incidence, hold well below the gap and above the vibrations, and the polarisability is by Clausius and Mossotti's relation. A single permittivity is a mean over directions, and the single index and the reflectance follow from the mean electronic permittivity. The principal indices are listed lowest first, and the birefringence is their spread.", "Tensors have x along a and y in the plane of a and b, and a Born tensor is that of the atom at its site's listed position, with a row for each direction of the field. An element's sites are numbered in the structure's order.", "The structure's stability wasn't tested in HSE06.", "The remaining notes are on the crystal's structure and ground state.", "The gap in r²SCAN is typically 20 to 30% too narrow, by our tests."], "caution": "Some of these results are doubtful; see the notes after them.", "values": {"electronic_permittivity": 5.22, "refractive_index": 2.29, "principal_refractive_indices": [2.272, 2.272, 2.313], "birefringence": 0.041, "reflectance_below_the_gap": 0.153, "electronic_polarisability_Å3_per_formula_unit": 16.7, "electronic_permittivity_tensor": [[5.16, 0, 0], [0, 5.16, 0], [0, 0, 5.35]], "born_charges_e": [{"site": "In", "mean": 3.15, "tensor": [[2.83, -0.48, -0.55], [0.49, 2.9, 0.05], [-0.44, 0.08, 3.71]]}, {"site": "Ga", "mean": 2.57, "tensor": [[2.53, 0.62, -0.22], [-0.61, 2.58, -0.54], [0.37, -0.57, 2.61]]}, {"site": "S1", "mean": -1.92, "tensor": [[-2.13, 0.48, -0.54], [0.74, -1.46, -0.1], [-0.42, -0.2, -2.16]]}, {"site": "S2", "mean": -1.94, "tensor": [[-2.03, -0.55, 0.1], [-0.53, -1.5, 0.38], [0.09, 0.43, -2.27]]}, {"site": "S3", "mean": -1.87, "tensor": [[-1.16, 0.14, 0.2], [0.11, -2.55, 0.19], [0.22, 0.07, -1.89]]}]}, "structure": {"cell": {"a": 6.777, "c": 18.056}, "sites": [["In", "6a", 0.003, 0.3323, 0], ["Ga", "6a", 0.0152, 0.3319, 0.6387], ["S", "6a", 0.0021, 0.7074, 0.011], ["S", "6a", 0.0295, 0.6596, 0.3523], ["S", "6a", 0.0399, 0.366, 0.1489]], "relaxed_in": "r²SCAN", "starting_structure": "a calculated one from the Materials Cloud three-dimensional crystals database, as copied in the data set Massive Atomic Diversity"}, "ground_state": {"method": "r²SCAN", "program": "dft", "energy_above_hull_meV_per_atom": 0, "magnetic_order": "none"}, "notes_on_the_results": {"notes": ["The field's k-mesh was a little too coarse. So HSE06's response is corrected by two thirds of the change that r²SCAN shows from that mesh to a converged one, since HSE06's electronic permittivity changed by about that share in our tests. Uncorrected, the mean electronic permittivity is 5.16."]}, "run_times": {"this_property": ["HSE06 single point (30 atoms, 9 k-points): 34 s on 16 vCPUs (AMD EPYC).", "HSE06 DFPT permittivity and Born charges with their ground state (30 atoms, 9 k-points): 17 min on 32 vCPUs (AMD EPYC).", "r²SCAN DFPT permittivity and Born charges with their ground state (30 atoms, 9 k-points): 1.8 min on 16 vCPUs (AMD EPYC).", "r²SCAN DFPT permittivity and Born charges with their ground state (30 atoms, 32 k-points, further k-points of its own for the field's response): 2.6 min on 4 vCPUs (Intel Xeon 6975P-C).", "Together these used 9.6 vCPU-hours."]}}